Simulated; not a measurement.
{"formula": "C5H6N2O4", "space_group": "C2/c", "property": "electric field gradients and quadrupole couplings", "method": {"name": "r²SCAN+rVV10", "program": "dft", "known_error": "In our tests on 74 crystals, 83 quadrupole couplings of various elements lay typically 10% from the measured ones, and within 25% four times in five, though small ones can be far off."}, "notes": ["The gradients are for atoms at rest. Vzz is the tensor's principal value of largest size. A coupling is the size of eQVzz/h, for the isotope's tabulated quadrupole moment Q (Stone, IAEA, INDC(NDS)-0833, 2021). A site's number counts its element's sites in the structure's order.", "Our tests had no ²H, and no ¹⁴N in a molecule. Where water or a CH₃, NH₃ or NH₄ group turns, a measured coupling is an average, and can be far smaller.", "The remaining notes are on the crystal's structure and ground state.", "In a crystal of molecules, the gap in r²SCAN+rVV10 was typically 35 to 45% narrower than by G₀W₀ in our tests."], "caution": "Some of these results are doubtful; see the notes after them.", "values": {"sites": {"C1": {"Vzz_1e21_V_per_m2": -3.13, "asymmetry": 0.9}, "C2": {"Vzz_1e21_V_per_m2": 1.85, "asymmetry": 0.72}, "C3": {"Vzz_1e21_V_per_m2": 3.78, "asymmetry": 0.49}, "H1": {"Vzz_1e21_V_per_m2": 2.84, "asymmetry": 0.04, "isotope": "2H", "quadrupole_coupling_size_MHz": 0.196, "highest_NQR_line_MHz": 0.149}, "H2": {"Vzz_1e21_V_per_m2": 2.84, "asymmetry": 0.05, "isotope": "2H", "quadrupole_coupling_size_MHz": 0.197, "highest_NQR_line_MHz": 0.15}, "H3": {"Vzz_1e21_V_per_m2": 2.75, "asymmetry": 0.1, "isotope": "2H", "quadrupole_coupling_size_MHz": 0.19, "highest_NQR_line_MHz": 0.147}, "O1": {"Vzz_1e21_V_per_m2": -21.8, "asymmetry": 0.68, "isotope": "17O", "quadrupole_coupling_size_MHz": 13.5, "highest_NQR_line_MHz": 3.76}, "O2": {"Vzz_1e21_V_per_m2": -22.7, "asymmetry": 0.59, "isotope": "17O", "quadrupole_coupling_size_MHz": 14.0, "highest_NQR_line_MHz": 3.98}, "N": {"Vzz_1e21_V_per_m2": -2.54, "asymmetry": 0.02, "Vzz_axis": "at 62° to its shortest bond (to O)", "isotope": "14N", "quadrupole_coupling_size_MHz": 1.25, "highest_NQR_line_MHz": 0.948}}}, "structure": {"cell": {"a": 11.194, "b": 5.846, "c": 9.789, "beta": 105.45}, "sites": [["C", "4e", 0, 0.1409, 0.25], ["C", "8f", 0.0252, 0.0754, 0.8302], ["C", "8f", 0.0653, 0.3551, 0.2398], ["H", "8f", 0.0371, 0.1221, 0.6067], ["H", "8f", 0.1224, 0.115, 0.8744], ["H", "8f", 0.0806, 0.4119, 0.1408], ["O", "8f", 0.1485, 0.4056, 0.4811], ["O", "8f", 0.2523, 0.4722, 0.8378], ["N", "8f", 0.1626, 0.4348, 0.3624]], "relaxed_in": "r²SCAN+rVV10", "starting_structure": "a measured one from the Crystallography Open Database"}, "ground_state": {"method": "r²SCAN+rVV10", "program": "dft", "energy_above_hull_meV_per_atom": 679, "magnetic_order": "none"}, "notes_on_the_results": {"notes": ["Among the atoms of N, Vzz lies along 2 different directions.", "By Löwdin's projections, N's p orbital along the axis of Vzz holds 1.13 electrons, and the two across it 1.05 each on average. These counts move charge from anions to cations, so they compare only between sites with like neighbours, and to about 0.03 electron. In our tests an imbalance of under 0.2 electron followed the gradient poorly.", "Where the asymmetry is near 1, Vzz's sign and axis say little.", "The remaining notes are on the crystal's structure and ground state.", "Its volume ends 9% smaller than in the measured structure from which it began. The calculation leaves out thermal and zero-point expansion.", "Another structure of this formula, a measured one (COD 2014996) in space group Pnma, made of separate C₅H₆O₄N₂ molecules whose atoms are bonded differently, lies 516 meV per atom below the crystal."]}, "run_times": {"this_property": ["r²SCAN+rVV10 single point with electric field gradients (34 atoms, 144 k-points): 6 s on 16 vCPUs (AMD EPYC).", "r²SCAN+rVV10 single point (34 atoms, 144 k-points): 9 s on 16 vCPUs (AMD EPYC).", "Together these used 4.0 vCPU-minutes."]}}